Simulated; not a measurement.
{"material": "amorphous SiO₂/largely crystalline HfO₂ with an oxide layer of 75% Sc and 25% V", "family": "dipole layers between amorphous silica and largely crystalline hafnia", "design": {"dopant": "V", "codopant": "Sc", "share": 75}, "added_cations_1e14_per_cm2": {"Sc": 5.44, "V": 1.81}, "method": "Learned potentials made this structure. NEP89 quenched the two films, and PET-MAD relaxed them, and then, with every mass set to 25 u, melted the middle of the stack at 5000 K, held it at 3200 K for 4.5 ps, cooled it to 1400 K in 9 ps and then to 100 K, and relaxed it. r²SCAN at 500 eV (PAW, Γ point, dipole correction) then relaxed it for up to 12 steps, towards 0.12 eV/Å. Atoms tagged 0 stayed where the potentials put them, and those tagged 2 moved as one body. The undoped stacks' and crystalline oxides' values were calculated beforehand in the DFT code, with the same PAW files. A threshold shift is the vacuum step of a blank, which is the same stack with a layer of HfO₂, less this stack's.", "check_against_measurements": "This method missed its check: for six elements, differences between mean shifts were 0.32 V off, where 0.25 was allowed and predicting no change gives 0.44. That supports a large change's direction, and not its size. The other quantities are unchecked. Measured with Sc alone, in other stacks: −0.05 V for a whole film of its oxide, with fixed charge taken out (Adachi et al., ECS Transactions 11(4), 157, 2007). No measured shift was compared for V.", "limits": "There is no silicon channel, gate metal or fixed charge, and the layer was put at the interface by hand. The potentials have no explicit long-range electrostatics. PET-MAD's energies favour large dipoles more than r²SCAN's do, so it probably exaggerates differences between layers. The slab's free faces can set its gap. The melt's height is fixed by an assumed volume for each oxide, which the added thickness mostly repeats.", "note": "This is one small glass. Its step scatters from glass to glass by 0.6 to 1.2 V, depending on the layer, so only the mean of many is a prediction. A state's shares are as the DFT code divides it among the atoms, and another division would give other shares.", "zero_of_the_shifts": "The blank only adds HfO₂ to HfO₂, which should shift nothing, yet its vacuum step lies 0.26 ± 0.05 V from that of the stack with no layer, for an unknown cause. So the zero of these shifts is unsure by about that much, and those from the blank were mostly more negative than the measured ones. This layer's mean shift is negative from the blank and positive from the stack with no layer, so the calculation doesn't show which way it moves a threshold.", "threshold_shift_of_all_cells_V": {"mean": -0.195, "standard_error": 0.083, "cells": 126, "mean_from_the_stack_with_no_layer": 0.074}, "r2SCAN": {"vacuum_step_hafnia_less_silica_eV": -1.412, "slab_gap_eV": 2.688, "highest_filled_state_shares": {"Si": 0.01, "O": 0.94, "Hf": 0.02, "Sc": 0.02, "V": 0.01}, "lowest_empty_state_shares": {"Si": 0.0, "O": 0.28, "Hf": 0.02, "Sc": 0.01, "V": 0.68}, "threshold_shift_V": -0.061, "largest_force_left_eV_per_angstrom": 0.101, "dopants": {"Sc": {"effective_coordination_number": 4.83, "oxygen_bond_angstrom": 2.074, "share_of_its_oxygens_on_Si": 0.39, "share_of_its_oxygens_on_Hf": 0.52}, "V": {"effective_coordination_number": 3.92, "oxygen_bond_angstrom": 1.709, "share_of_its_oxygens_on_Si": 0.12, "share_of_its_oxygens_on_Hf": 0.5}}, "Si_O_Si_bridges": 42, "oxygens_on_one_Si": 12, "O_O_bonds": 0}, "structure_from_the_learned_potentials": {"cell_angstrom": [10.5, 10.5, 29.0], "elements": "Si Si O O O O O Si O O Si O O O Si O O O Si O O Si Si O O O O Si O O O O Si O Si O Si O Si O O O O O Si O Si Si Si O O Si Si O O O O O O Si O O O O O Si O Si Si O Si O O O O Hf O Hf Hf Hf O O O O O O Hf Hf Hf O O O Hf Hf Hf O O O O O Hf O O O O Hf Hf O O Hf O Hf O O O Hf Hf O O O Hf Hf O O Hf O Hf Hf O Hf O Hf O O O O O O O O O O O O Sc Sc O O O O Sc Sc O O O O V Sc V Sc O O O O O O", "tags": "0001110101000000110010010001101100011110110111111000000001011011000101102221221221121121121221121121222211112222121212121211112221221111111122221111111111111111111111", "positions_angstrom": [[7.484, 8.54, 6.191], [7.099, 0.85, 6.179], [1.597, 6.34, 5.848], [7.196, 7.646, 18.122], [5.751, 4.512, 12.261], [8.876, 8.168, 10.954], [4.735, 9.194, 8.857], [0.412, 8.698, 16.068], [6.748, 2.186, 5.313], [8.074, 0.155, 11.381], [2.865, 2.581, 6.316], [6.34, 3.605, 7.423], [8.898, 7.745, 6.237], [1.711, 3.65, 5.879], [1.023, 4.974, 6.49], [5.766, 0.5, 7.079], [2.456, 6.082, 12.9], [8.515, 1.281, 13.555], [5.43, 6.338, 5.954], [4.28, 2.982, 5.676], [6.673, 2.497, 10.929], [6.027, 9.98, 8.329], [9.657, 0.68, 8.009], [9.932, 2.576, 11.521], [5.428, 6.012, 7.569], [2.886, 7.628, 7.805], [1.308, 4.886, 8.092], [5.751, 3.845, 10.817], [1.414, 6.333, 10.369], [9.919, 5.189, 6.298], [6.507, 0.391, 9.512], [10.322, 6.01, 12.411], [6.574, 5.019, 8.206], [10.076, 2.051, 8.804], [5.82, 3.424, 5.882], [2.736, 10.295, 12.285], [6.655, 0.869, 11.03], [3.49, 1.308, 10.328], [1.258, 6.621, 11.963], [6.456, 7.503, 5.525], [4.317, 3.694, 10.04], [9.976, 4.624, 9.84], [7.07, 8.876, 7.739], [0.232, 10.202, 11.168], [0.012, 3.02, 10.064], [6.606, 4.89, 9.825], [9.574, 2.459, 13.131], [3.778, 0.995, 11.932], [9.227, 9.725, 10.678], [3.097, 2.569, 7.915], [2.08, 8.963, 5.719], [1.762, 10.338, 6.55], [2.645, 7.499, 6.201], [8.332, 1.097, 7.199], [2.472, 10.2, 7.993], [7.482, 9.965, 5.379], [10.321, 6.966, 8.249], [2.419, 8.858, 10.144], [4.007, 6.961, 5.511], [0.516, 5.76, 9.176], [3.427, 2.178, 12.942], [2.395, 1.121, 5.795], [9.32, 10.024, 9.075], [1.638, 3.108, 10.108], [0.201, 0.15, 6.879], [9.241, 6.435, 7.128], [7.943, 5.784, 7.819], [1.654, 9.458, 11.444], [3.154, 8.936, 8.727], [1.224, 8.186, 12.317], [3.118, 2.681, 9.549], [5.884, 4.93, 5.227], [5.611, 4.18, 21.757], [5.614, 7.681, 21.75], [8.139, 0.687, 21.951], [5.555, 0.813, 19.608], [8.136, 7.685, 21.948], [4.355, 0.68, 23.334], [5.598, 4.129, 19.612], [9.605, 4.183, 23.346], [2.885, 7.677, 21.941], [9.888, 8.439, 17.349], [6.878, 5.858, 20.106], [0.364, 0.693, 21.753], [3.413, 6.216, 16.545], [1.872, 4.26, 18.262], [4.356, 4.178, 23.34], [8.194, 5.766, 17.938], [2.147, 6.161, 14.84], [5.645, 2.432, 23.714], [0.378, 2.13, 14.044], [0.36, 4.181, 21.763], [9.605, 7.684, 23.335], [0.014, 7.847, 19.626], [2.781, 6.066, 18.622], [3.205, 2.426, 23.769], [1.522, 9.494, 20.042], [1.411, 0.702, 18.053], [0.396, 9.435, 23.697], [3.962, 0.44, 18.386], [1.773, 9.431, 22.23], [0.363, 7.679, 21.752], [2.889, 0.684, 21.944], [3.206, 9.428, 23.755], [2.144, 2.222, 16.212], [0.084, 0.669, 19.641], [0.266, 4.175, 19.6], [6.962, 4.141, 18.097], [8.455, 5.939, 23.768], [9.608, 0.685, 23.338], [5.616, 0.691, 21.755], [1.769, 2.431, 22.243], [7.384, 10.409, 15.812], [5.644, 9.432, 23.702], [8.704, 2.273, 16.133], [7.021, 5.933, 22.239], [2.777, 2.318, 18.25], [8.136, 4.184, 21.96], [6.905, 0.82, 18.184], [3.206, 5.934, 23.766], [5.787, 7.57, 19.59], [7.024, 9.435, 22.238], [8.65, 5.854, 16.09], [4.428, 5.782, 19.65], [8.228, 2.451, 18.344], [6.844, 2.466, 20.108], [4.354, 7.678, 23.329], [1.768, 5.928, 22.242], [8.458, 9.434, 23.766], [2.613, 9.406, 18.212], [0.395, 5.935, 23.714], [7.021, 2.435, 22.245], [9.459, 0.803, 17.898], [9.585, 6.105, 19.412], [2.01, 8.999, 16.366], [4.303, 2.555, 19.686], [6.373, 9.452, 20.086], [9.352, 9.473, 19.713], [3.628, 4.41, 14.766], [1.53, 7.564, 18.346], [8.457, 2.433, 23.773], [5.644, 5.932, 23.706], [0.397, 2.43, 23.717], [2.885, 4.18, 21.957], [2.212, 2.899, 14.343], [8.15, 9.623, 17.751], [4.069, 8.073, 18.664], [10.395, 10.062, 15.393], [6.368, 2.519, 14.79], [0.965, 4.688, 14.824], [6.807, 4.429, 13.894], [9.584, 5.648, 14.432], [5.361, 0.497, 11.954], [0.499, 7.323, 15.118], [9.514, 2.416, 19.924], [5.991, 5.299, 15.64], [7.627, 1.411, 15.081], [0.199, 1.3, 16.171], [4.491, 4.832, 16.148], [8.532, 6.358, 11.561], [1.522, 5.867, 20.2], [4.39, 3.807, 17.518], [7.835, 6.172, 13.317], [8.817, 3.835, 13.594], [1.545, 2.398, 19.994], [9.534, 4.041, 18.019]]}, "structure_after_r2SCAN": {"cell_angstrom": [10.5, 10.5, 29.0], "elements": "Si Si O O O O O Si O O Si O O O Si O O O Si O O Si Si O O O O Si O O O O Si O Si O Si O Si O O O O O Si O Si Si Si O O Si Si O O O O O O Si O O O O O Si O Si Si O Si O O O O Hf O Hf Hf Hf O O O O O O Hf Hf Hf O O O Hf Hf Hf O O O O O Hf O O O O Hf Hf O O Hf O Hf O O O Hf Hf O O O Hf Hf O O Hf O Hf Hf O Hf O Hf O O O O O O O O O O O O Sc Sc O O O O Sc Sc O O O O V Sc V Sc O O O O O O", "tags": "0001110101000000110010010001101100011110110111111000000001011011000101102221221221121121121221121121222211112222121212121211112221221111111122221111111111111111111111", "positions_angstrom": [[7.484, 8.54, 6.191], [7.099, 0.85, 6.179], [1.597, 6.34, 5.848], [7.521, 7.505, 17.991], [5.872, 4.482, 12.252], [8.98, 8.086, 10.899], [4.735, 9.194, 8.857], [0.701, 8.577, 15.893], [6.748, 2.186, 5.313], [8.09, 0.047, 11.368], [2.865, 2.581, 6.316], [6.34, 3.605, 7.423], [8.898, 7.745, 6.237], [1.711, 3.65, 5.879], [1.023, 4.974, 6.49], [5.766, 0.5, 7.079], [2.641, 6.042, 12.765], [8.734, 1.176, 13.485], [5.43, 6.338, 5.954], [4.28, 2.982, 5.676], [6.709, 2.431, 10.966], [6.027, 9.98, 8.329], [9.657, 0.68, 8.009], [10.018, 2.521, 11.47], [5.428, 6.012, 7.569], [2.886, 7.628, 7.805], [1.308, 4.886, 8.092], [5.808, 3.794, 10.824], [1.502, 6.34, 10.3], [9.919, 5.189, 6.298], [6.556, 0.399, 9.477], [10.482, 5.91, 12.339], [6.574, 5.019, 8.206], [10.076, 2.051, 8.804], [5.82, 3.424, 5.882], [2.765, 10.28, 12.275], [6.7, 0.801, 11.012], [3.532, 1.235, 10.253], [1.389, 6.579, 11.903], [6.456, 7.503, 5.525], [4.368, 3.637, 10.056], [10.017, 4.625, 9.85], [7.07, 8.876, 7.739], [0.258, 10.154, 11.181], [0.07, 3.016, 10.034], [6.644, 4.83, 9.811], [9.766, 2.379, 13.082], [3.845, 0.92, 11.847], [9.272, 9.659, 10.662], [3.097, 2.569, 7.915], [2.08, 8.963, 5.719], [1.762, 10.338, 6.55], [2.645, 7.499, 6.201], [8.332, 1.097, 7.199], [2.472, 10.2, 7.993], [7.482, 9.965, 5.379], [10.321, 6.966, 8.249], [2.44, 8.846, 10.146], [4.007, 6.961, 5.511], [0.536, 5.775, 9.165], [3.593, 2.171, 12.791], [2.395, 1.121, 5.795], [9.35, 10.012, 9.069], [1.692, 3.093, 10.093], [0.201, 0.15, 6.879], [9.241, 6.435, 7.128], [7.943, 5.784, 7.819], [1.681, 9.425, 11.454], [3.154, 8.936, 8.727], [1.299, 8.129, 12.308], [3.166, 2.645, 9.54], [5.884, 4.93, 5.227], [5.928, 4.009, 21.596], [5.93, 7.51, 21.589], [8.455, 0.516, 21.79], [5.858, 0.64, 19.449], [8.452, 7.514, 21.787], [4.671, 0.509, 23.173], [5.894, 3.958, 19.458], [9.921, 4.012, 23.185], [3.201, 7.506, 21.78], [10.22, 8.338, 17.204], [7.199, 5.69, 19.928], [0.681, 0.522, 21.592], [3.684, 6.052, 16.41], [2.166, 4.096, 18.122], [4.673, 4.007, 23.178], [8.475, 5.589, 17.86], [2.414, 6.09, 14.718], [5.961, 2.261, 23.553], [0.599, 2.052, 13.943], [0.677, 4.01, 21.602], [9.921, 7.513, 23.174], [0.346, 7.685, 19.469], [3.093, 5.902, 18.469], [3.522, 2.255, 23.608], [1.856, 9.322, 19.873], [1.717, 0.521, 17.875], [0.713, 9.264, 23.536], [4.267, 0.276, 18.226], [2.09, 9.26, 22.069], [0.679, 7.508, 21.591], [3.205, 0.512, 21.782], [3.522, 9.257, 23.594], [2.405, 2.111, 16.074], [0.403, 0.494, 19.484], [0.581, 4.013, 19.448], [7.245, 3.951, 17.942], [8.772, 5.768, 23.606], [9.925, 0.513, 23.176], [5.932, 0.52, 21.594], [2.085, 2.26, 22.082], [7.654, 10.254, 15.689], [5.961, 9.26, 23.54], [8.963, 2.126, 16.022], [7.337, 5.762, 22.078], [3.081, 2.144, 18.099], [8.453, 4.013, 21.799], [7.214, 0.649, 18.046], [3.523, 5.762, 23.604], [6.092, 7.415, 19.427], [7.34, 9.264, 22.077], [8.914, 5.749, 16.02], [4.747, 5.621, 19.487], [8.531, 2.28, 18.224], [7.152, 2.296, 19.955], [4.67, 7.507, 23.168], [2.085, 5.757, 22.081], [8.774, 9.263, 23.605], [2.928, 9.233, 18.024], [0.712, 5.764, 23.552], [7.337, 2.263, 22.084], [9.763, 0.64, 17.756], [9.912, 5.946, 19.28], [2.314, 8.821, 16.177], [4.613, 2.386, 19.528], [6.679, 9.288, 19.932], [9.674, 9.306, 19.576], [3.898, 4.328, 14.568], [1.848, 7.396, 18.174], [8.773, 2.262, 23.612], [5.961, 5.761, 23.545], [0.713, 2.259, 23.555], [3.202, 4.008, 21.796], [2.421, 2.848, 14.239], [8.457, 9.453, 17.597], [4.387, 7.911, 18.483], [10.693, 9.94, 15.216], [6.582, 2.4, 14.746], [1.236, 4.618, 14.724], [7.02, 4.329, 13.823], [9.819, 5.561, 14.358], [5.398, 0.362, 11.886], [0.735, 7.196, 14.968], [9.837, 2.238, 19.788], [6.238, 5.202, 15.57], [7.85, 1.282, 15.005], [0.478, 1.159, 16.038], [4.742, 4.666, 15.991], [8.671, 6.26, 11.511], [1.842, 5.714, 20.043], [4.654, 3.637, 17.362], [8.029, 6.054, 13.271], [9.026, 3.741, 13.576], [1.868, 2.219, 19.838], [9.823, 3.877, 17.898]]}, "run_times": ["melt and quench of 2 cells with the learned potential PET-MAD, 64 runs (166 atoms): 2,687 to 6,491 s each on 4 vCPUs (AMD EPYC, Intel Xeon).", "r²SCAN relaxation, 128 runs (166 atoms): 112 to 1,077 s each on 16 vCPUs (AMD EPYC, Intel Xeon).", "HSE06 single point, 4 runs (166 atoms): 555 to 1,062 s each on 16 vCPUs (AMD EPYC, Intel Xeon)."]}